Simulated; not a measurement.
{"formula": "ZrCuGeSb", "space_group": "P4/nmm", "property": "plasma frequency and Fermi velocity", "method": {"name": "r²SCAN", "program": "The DFT code and BoltzTraP2 26.3.1", "known_error": "In our tests on 28 metals, its plasma frequencies missed the measured ones by 13% in the median and were mostly too high, most of all in the magnets Fe and FeSn, at 1.7 and 2.6 times the measured."}, "notes": ["BoltzTraP2 interpolated the bands from 5661 irreducible k-points. The sums over the Fermi surface are at 300 K, without spin–orbit coupling. The plasma frequency is Drude's, unscreened. All electrons are taken to have one mean free path λ, which isn't calculated. Correlations that make electrons heavier are left out."], "structure": {"origin_choice": 2, "cell": {"a": 3.869, "c": 10.045}, "sites": [["Zr", "2c", 0.25, 0.25, 0.2863], ["Cu", "2a", 0.75, 0.25, 0], ["Ge", "2b", 0.75, 0.25, 0.5], ["Sb", "2c", 0.25, 0.25, 0.8208]], "relaxed_in": "r²SCAN", "starting_structure": "a calculated one from the Alexandria database"}, "values": {"plasma_frequency_eV": 2.95, "rms_fermi_velocity_1e5_m_per_s": 6.77, "resistivity_times_mean_free_path_1e-16_ohm_m2": 40.4, "lowest_plasma_frequency_eV": 1.51, "highest_plasma_frequency_eV": 3.45, "resistivity_times_mean_free_path_along_best_axis_1e-16_ohm_m2": 30.7, "resistivity_times_mean_free_path_along_worst_axis_1e-16_ohm_m2": 109}, "ground_state": {"method": "r²SCAN", "program": "dft", "energy_above_hull_meV_per_atom": 41, "magnetic_order": "none"}, "notes_on_the_results": {"notes": ["The plasma frequency is 3.45 eV in the ab plane and 1.51 along c, with a root mean square of 2.95. On their own k-mesh, these sums have 0.14 states per eV and atom at the Fermi level.", "The resistivity times λ is 30.7 × 10⁻¹⁶ Ω m² in the ab plane and 109 along c, with a harmonic mean of 40.4."]}, "run_times": {"this_property": ["r²SCAN single point with band energies, 2 runs (8 atoms, 294 k-points): 13 s (bands at 60 k-points) and 16 s (bands at 140 k-points) on 4 vCPUs (AMD EPYC).", "r²SCAN single point with band energies, 13 runs (8 atoms, 294 k-points): from 10 s (bands at 320 k-points) to 30 s (bands at 1,415 k-points) on 16 vCPUs (AMD EPYC), summing to 4.0 min.", "BoltzTraP2, band interpolation and Boltzmann transport, 5 runs (8 atoms, 4 bands): from 3 s (60 irreducible k-points) to 29 s (2,142 irreducible k-points) on 4 vCPUs (Intel Xeon), summing to 45 s.", "BoltzTraP2, band interpolation and Boltzmann transport (8 atoms, 4 bands, 5,661 irreducible k-points): 3.0 min on 32 vCPUs (AMD EPYC).", "Together these used 2.7 vCPU-hours."]}}